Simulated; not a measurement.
{"formula": "Mn(SO4)2·2H2O", "space_group": "P-1", "property": "Bader charges", "method": {"name": "r²SCAN+U+rVV10 (U = 1.7 eV on Mn), with Bader's analysis of the density", "program": "our DFT code", "known_error": "In our tests on over 100 crystals, our DFT code's and VASP's mean charges of an element differed by 0.01 e in the median, and by about 0.3 e at most, in perchlorates, where our DFT code's match a calculation with all the electrons."}, "notes": ["Sites are numbered by element in the order of the structure's list, and are given only where an element's atoms differ by 0.05 e or more.", "A Bader charge is not an oxidation state: in a salt it's usually smaller, and in an alloy it also counts how the atoms share the space.", "Our own script averages the atoms' charges, and gives any maximum of the density on a bond between two like atoms of a non-metal or metalloid to those atoms.", "The remaining notes are on the crystal's structure and ground state.", "In our tests on oxides, the gap in r²SCAN with a U missed measured ones by 0.5 eV on average, and was about as often too wide as too narrow.", "r²SCAN+U+rVV10 can choose the wrong magnetic order, or give one to a crystal that really has none."], "caution": "The crystal's structure or ground state is in some doubt; see the notes after the results.", "values": {"mean_charges_e": {"Mn": 2.1, "H": 0.67, "S": 4.06, "O": -1.29}, "charges_of_unlike_sites_e": {"O1": -1.38, "O2": -1.38, "O3": -1.27, "O4": -1.28, "O5": -1.29, "O6": -1.25, "O7": -1.16, "O8": -1.36, "O9": -1.17, "O10": -1.36}, "mean_basin_volumes_Å3": {"Mn": 6.7, "H": 1.4, "S": 3.5, "O": 14.6}}, "structure": {"cell": {"a": 5.369, "b": 7.218, "c": 9.688, "alpha": 68.57, "beta": 83.7, "gamma": 71.63}, "sites": [["Mn", "2i", 0.0171, 0.488, 0.2526], ["H", "2i", 0.2465, 0.1697, 0.9153], ["H", "2i", 0.2898, 0.1811, 0.7451], ["H", "2i", 0.2805, 0.1008, 0.3641], ["H", "2i", 0.4231, 0.2249, 0.2249], ["S", "2i", 0.1295, 0.7441, 0.4172], ["S", "2i", 0.1496, 0.7396, 0.9242], ["O", "2i", 0.1075, 0.1127, 0.0808], ["O", "2i", 0.1385, 0.1234, 0.609], ["O", "2i", 0.1566, 0.5665, 0.5668], ["O", "2i", 0.1835, 0.6495, 0.8022], ["O", "2i", 0.1823, 0.5507, 0.0669], ["O", "2i", 0.2117, 0.6291, 0.3076], ["O", "2i", 0.2714, 0.2602, 0.8118], ["O", "2i", 0.3253, 0.8456, 0.4102], ["O", "2i", 0.3081, 0.2396, 0.3108], ["O", "2i", 0.3694, 0.8212, 0.909]], "relaxed_in": "r²SCAN+U+rVV10 (U = 1.7 eV on Mn)", "starting_structure": "a calculated one from the Alexandria database"}, "ground_state": {"method": "r²SCAN+U+rVV10", "program": "our DFT code", "energy_above_hull_meV_per_atom": 16, "magnetic_order": "ferromagnetic", "kind_of_order_is_decided_in_this_method": false}, "notes_on_the_results": {"notes": ["The remaining notes are on the crystal's structure and ground state.", "The magnetic order is undecided, since the lowest states are too close to rank with confidence."]}, "run_times": {"this_property": ["Our DFT code, r²SCAN+U+rVV10 single point with Bader charges (34 atoms, 160 k-points, spin-polarised): 3.6 min on 16 vCPUs (Intel Xeon)."]}}